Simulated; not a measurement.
{"formula": "Hf4Fe3Cu", "space_group": "P4/mmm", "property": "optical response and colour of a metal", "method": {"name": "r²SCAN", "program": "dft", "known_error": "In our tests on 21 metals, its reflectance near 633 nm missed the measured one by 4 percentage points in the median, but by 19 to 28 in copper, TiN and AuAl₂, and in an earlier test by 38 in VN."}, "notes": ["The spectrum is that of independent particles, without local fields or spin–orbit coupling. The free electrons' damping isn't calculated, but taken as 0.1 eV. The transitions between bands are smeared by 0.1 eV, and their lifetimes, which would smooth peaks and dips, are left out.", "A reflectance is a flat surface's at normal incidence, and the colour is that of its mirror reflection in daylight. They and ε are means over polarisations. The film is free-standing and has that mean ε, and the sunlight is AM1.5G. The sphere is far smaller than the wavelength, and a value for a range is a mean over photon energy. The dip is the lowest clear local minimum from 390 to 750 nm, and its place is only rough.", "These are the figures of the magnetic order that is given, and can change much with that order. The plasma energy and colour can be far off if the moments are false.", "The lowest plasmon is taken as the first energy at which ε₁ rises through zero with an ε₂ under 2, or under 5 if that zero is sharp. The strongest peak of energy loss can lie far higher. Over 8 eV ε₁ often grazes zero, so the plasmon can be many eV wide, and another zero could have counted. Its energy hasn't been tested against measurement.", "The remaining notes are on the crystal's structure and ground state.", "r²SCAN puts the magnetic metals Cr, Fe and Co too low in energy beside many of their compounds, so one that has been made can seem unstable, most of all where that element is among its competing phases.", "r²SCAN can give a metal moments that are too large, or that the real one lacks, and can choose the wrong order."], "caution": "The crystal's structure or ground state is in some doubt; see the notes after the results.", "values": {"unscreened_plasma_energy_of_free_electrons_eV": 3.65, "least_unscreened_plasma_energy_over_polarisations_eV": 2.65, "polarisation_of_plasmon_and_onset": "across c", "lowest_plasmon_eV": 15.87, "interband_onset_eV": null, "reflectance_percent": {"450 nm": 46, "550 nm": 47, "633 nm": 47, "650 nm": 47}, "permittivity_at_633_nm": {"ε1": 5.5, "ε2": 17}, "dip_in_reflectance": {"wavelength_nm": 460, "reflectance_percent": 45}, "interband_ε2": {"0.5 eV": 59, "0.75 eV": 41, "1 eV": 34, "1.25 eV": 24, "1.5 eV": 18, "2 eV": 17, "3 eV": 17, "5 eV": 11}, "colour_CIELAB": {"L*": 74, "a*": -1, "b*": 1, "C*": 2}, "sunlight_absorbed_by_an_opaque_piece_percent": 46, "daylight_through_a_10_nm_film_percent": 26, "width_of_hyperbolic_range_eV": 0.0, "absorption_of_a_small_sphere_in_water_um2_per_um3": {"400 to 700 nm": 12, "700 to 1350 nm": 6.5}, "mean_interband_ε2_from_800_to_2500_nm": 33}, "structure": {"cell": {"a": 3.167, "c": 12.668}, "sites": [["Hf", "2g", 0, 0, 0.1223], ["Hf", "2g", 0, 0, 0.3668], ["Fe", "1c", 0.5, 0.5, 0], ["Fe", "2h", 0.5, 0.5, 0.2484], ["Cu", "1d", 0.5, 0.5, 0.5]], "relaxed_in": "r²SCAN", "starting_structure": "a calculated one from the Alexandria database"}, "ground_state": {"method": "r²SCAN", "program": "dft", "energy_above_hull_meV_per_atom": 71, "magnetic_order": "ferrimagnetic", "kind_of_order_is_decided_in_this_method": false}, "notes_on_the_results": {"notes": ["The free electrons' plasma energy is 3.65 eV (4.1 across c and 2.6 along c). The plasmon is given for light polarised across c, where the crystal conducts best. That polarisation's ε₁ first rises through zero at 1.53 eV, but with an ε₂ of 17 that is too damped to count as a plasmon. The lowest zero that is sharp, or has little loss, is the plasmon at 15.87 eV.", "For light polarised across c, the ε₂ of the transitions between bands is already over 1 at 0.3 eV, the lowest energy that is looked at, so no onset is given. A clear window, in which it stays under 1 just above the plasmon, is looked for only where the plasmon lies under 5 eV.", "The absorption of a small sphere of it in water has no strong, clear peak between 0.5 and 5 eV, but rises to 47 μm² per μm³ by 5 eV. The sphere's plasmon needs ε₁ near −3.5 and a small ε₂.", "From 0.51 eV to 1.05 eV, ε₁ is negative for one polarisation and positive for another, and that is the widest of several such stretches. But to count as hyperbolic it has to be larger in size than ε₂ in both, and no such range is 0.05 eV wide. Within that stretch it comes nearest at 0.76 eV, where ε is −20 + 41i across c and 10 + 49i along c.", "The remaining notes are on the crystal's structure and ground state.", "The magnetic order is undecided, since the lowest states are too close to rank with confidence."]}, "run_times": {"this_property": ["r²SCAN single point with independent-particle optics (8 atoms, 784 k-points, 162 bands, k·p interpolation between the k-points, spin-polarised): 6.1 min on 4 vCPUs (AMD EPYC)."]}}